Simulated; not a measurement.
{"formula": "Cd3BeS4", "space_group": "I-42m", "property": "point defect", "of": {"defect": "Li on Cd's site", "site": ["Cd", "2a", 0, 0, 0]}, "method": {"name": "r²SCAN supercell at one k-point, searched from several starting structures in PBEsol, corrected for its size, and set against HSE06's band edges", "program": "VASP 6.6.1, with our DFT code for the band edges and the permittivity, and pydefect 0.10.1 for the correction", "known_error": "Twenty-four acceptors' levels were 0.26 eV from measured ones on average, and mostly too deep, and localised holes were up to 0.8 eV too deep; formation energies were 0.5 eV off for Schottky and Frenkel pairs, nearly all in halides, and a like calculation of neutral oxygen vacancies was 0.8 eV off."}, "notes": ["The remaining notes are on the crystal's structure and ground state.", "The gap in r²SCAN is typically 20 to 30% too narrow, by our tests."], "caution": "Some of these results are doubtful; see the notes after them.", "values": {"host_band_gap_eV": 2.71, "stable_charges": [1, 0, -1], "transition_levels": [{"charges": "+1/0", "above_valence_band_eV": null, "below_conduction_band_eV": null}, {"charges": "0/-1", "above_valence_band_eV": 0.46, "below_conduction_band_eV": 2.24, "kind": "hole localised at the defect"}], "formation_energy_with_fermi_level_at_valence_band_top_eV": {"+1": 0.8, "0": 1.04, "-1": 1.5}, "formation_energy_with_fermi_level_in_mid_gap_eV": 0.15, "growth_for_these_energies": {"favours_the_defect": "most", "chemical_potentials_from_elements_at_0_K_eV": {"Li": -2.27, "Cd": -1.62}, "in_equilibrium_with": ["the phases into which the crystal would decompose, in its place", "elemental S", "solid CdS from the Materials Project", "solid Li₂S from the Materials Project"]}, "unpaired_electrons": {"+1": 0, "0": 1, "-1": 0}, "capture_of_a_carrier": {"charge_before": 0, "captures": "electron", "zero_phonon_line_eV": 2.24, "relaxation_energy_eV": 0.56, "mean_phonon_energy_meV": 33, "huang_rhys_factor": 17.2, "classical_barrier_to_nonradiative_capture_eV": 1.25, "emission_peak_if_radiative_eV": 1.68, "emission_width_at_300_K_eV": 0.43}}, "structure": {"cell": {"a": 5.634, "c": 11.119}, "sites": [["Cd", "2a", 0, 0, 0], ["Cd", "4d", 0, 0.5, 0.25], ["Be", "2b", 0, 0, 0.5], ["S", "8i", 0.2186, 0.2186, 0.3887]], "relaxed_in": "r²SCAN", "starting_structure": "a calculated one from the Alexandria database"}, "ground_state": {"method": "r²SCAN", "program": "our DFT code", "energy_above_hull_meV_per_atom": 32, "magnetic_order": "none"}, "notes_on_the_results": {"notes": ["Charges from +1 to −1 were calculated, in a supercell of 48 atoms whose images lie 10.5 Å apart. There, at one mean-value k-point, away from Γ, VASP relaxed ten defect structures with PBEsol, and then, with r²SCAN, the best at each charge that the defect held. A relaxation stops, often at its first step in the second functional, once it is predicted to gain under 4 meV more in the first or 8 meV in the second, and that gain is counted. One that runs out of steps may have up to 50 meV left. The size correction (after Kumagai and Oba) uses a static permittivity of 8.9 to 9.2 by axis. Of two sites it is on the one that is lowest at a charge of −1, by 0.06 eV in PBEsol. Its other charges were started only there, and on another site its levels may differ.", "Aligned by the mean electrostatic potential, HSE06's valence-band top lies 0.39 eV below r²SCAN's, and its conduction-band bottom 0.16 eV above r²SCAN's, whose gap is 2.15 eV with the supercell's settings. Unless it is said below, a deep level stays put while those edges move, so its depth changes by that edge's shift.", "The level (+1/0) isn't settled, since if the localised hole comes out too deep, it comes out too near the valence band. The crossing (+1/−1) doesn't depend on that, and lies 0.35 eV above the valence-band top. At the level (0/−1) the hole is localised on a single S (one with 1 Be, 2 Cd and 1 Li neighbours). Its energy is taken from the orbital that it empties, in the distorted cell with that orbital filled, since r²SCAN would spread it out, and moves with the valence-band top from r²SCAN to HSE06.", "At a charge of −1, it has 4 S at 2.50 Å, where Cd had 4 S at 2.56 Å. At a charge of +1, it has 4 S at 2.44 to 2.68 Å, where Cd had 4 S at 2.56 Å, and 2 S atoms have moved 0.7 to 0.8 Å off their sites, and two S have formed a bond of 2.11 Å. At a charge of 0 the defect has the localised hole. 51% of its orbital is on one S, with 13% on another S nearby. The first S's bond to Be, of 2.09 Å, lengthens by 0.03 Å, its bond to Li, of 2.49 Å, lengthens by 0.53 Å, and its 2 bonds to Cd, of 2.50 Å, lengthen by 0.06 Å. The S moves 0.34 Å relative to those neighbours.", "These energies put the crystal 32 meV per atom above its competing phases of other formulas, so it is taken as level with them, which narrows the chemical potentials' range or fixes them.", "At a charge of 0 the defect can capture an electron from the conduction-band bottom, which frees 2.24 eV. The atoms then move, by 3.0 amu^½ Å in mass-weighted distance, and give 0.56 eV to phonons, so the emission peaks at 1.68 eV. Of that relaxation, 0.13 eV is the correction for the cell's size, mostly for the ions' polarisation beyond it. The motion and its forces are only those within the cell. By the forces that set off that motion, the phonons' mean energy is 33 meV, and so the Huang–Rhys factor is 17. That makes the band 0.32 eV wide at half its height in the cold, and 0.43 eV at 300 K. The two states' parabolas cross 1.2 eV up, which is the classical barrier to capture without light. Any error in HSE06's gap passes into these energies. Stiff modes rule the phonons' mean energy, so the Huang–Rhys factor is a lower bound. In our tests in GaN, this method's emission peaks were 0.15 to 0.9 eV too low.", "These numbers aren't settled, and are only for information. Counted from the valence-band top, the runs put the level (+1/0) at 0.24 eV.", "With the Fermi level less than 1.21 eV below the conduction-band bottom its energy is below zero, so it would form until it had pushed the Fermi level back.", "The charge 0 is stable by only 0.11 eV, which is within this method's error, so it may not be stable at all. This Li has no valence electron left to give once the defect's charge is −1, so at +1 the further holes are on the host's atoms. Only the nearest neighbours are listed, so longer bonds may be left out. HSE06 often makes so wide a gap too narrow, by a few tenths of an eV or, in the widest, by over 2 eV, so levels may lie further from one edge or both than is given, and one just inside the true gap may be missed. The edges' error also passes into the formation energies of charged states, and of those with a shallow or localised carrier."]}, "run_times": {"this_property": ["Our DFT code, r²SCAN single point (8 atoms, 75 k-points): 5 s on 4 vCPUs (AMD EPYC 9R45).", "Our DFT code, HSE06 single point with band energies (8 atoms, 75 k-points, bands at 2 k-points): 43 s on 16 vCPUs (Intel Xeon).", "Our DFT code, r²SCAN single point with band energies (8 atoms, 5×5×5 k-mesh, bands at 4 k-points): 8 s on 4 vCPUs (Intel Xeon Platinum 8175M).", "Our DFT code, r²SCAN DFPT Γ-point phonons, permittivity and Born charges with their ground state (8 atoms, 5×5×5 k-mesh, further k-points of its own for the field's response): 28 s on 16 vCPUs (AMD EPYC).", "pydefect, finite-size charge corrections, 15 runs: 2 to 4 s each on 4 vCPUs (AMD EPYC), summing to 37 s.", "Its runs, timed or not, include those on the perfect crystal, and any on an element, but not those behind its hull of competing phases."]}}